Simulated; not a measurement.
{"formula": "PtOF2", "space_group": "Pca2_1", "property": "point defect", "of": {"defect": "interstitial Pt"}, "method": {"name": "HSE06 supercell at one k-point, with the atoms held where r²SCAN+rVV10 left them after a search in PBEsol, and corrected for its size", "program": "VASP 6.6.1, with our DFT code for the band gap and the permittivities, and pydefect 0.10.1 for the correction"}, "notes": ["Charges from +4 to +2 were calculated, in a supercell of 64 atoms whose images lie 9.8 Å apart. There, at one mean-value k-point, away from Γ, VASP relaxed eight defect structures with PBEsol, and then, with r²SCAN+rVV10, the best at each charge that the defect held. A relaxation stops, often at its first step in the second functional, once it is predicted to gain under 4 meV more in the first or 8 meV in the second, and that gain is counted. One that runs out of steps may have up to 50 meV left. The size correction (after Kumagai and Oba) uses a static permittivity of 4.4 to 8.6 by axis.", "Each charge's spin was chosen at a k-point that splits degenerate levels, and in PBEsol unless another came close there, so a higher one may be the true one. Only its likeliest places were calculated, so a lower one may have been missed. Only the nearest neighbours are listed, so longer bonds may be left out.", "In such a compound of Pt, HSE06's gap may be too wide as well as too narrow, and the levels' depths err with it.", "The remaining notes are on the crystal's structure and ground state.", "With spin–orbit coupling a gap in r²SCAN+rVV10 is usually too narrow, so it needn't be nearer the real one than the gap without."], "caution": "Some of these results are doubtful; see the notes after them.", "structure": {"cell": {"a": 4.895, "b": 7.478, "c": 4.938}, "sites": [["Pt", "4a", 0.007, 0.1625, 0], ["O", "4a", 0.1461, 0.0721, 0.3508], ["F", "4a", 0.1541, 0.3816, 0.1218], ["F", "4a", 0.1644, 0.7339, 0.1675]], "relaxed_in": "r²SCAN+rVV10", "starting_structure": "a calculated one from the Open Quantum Materials Database"}, "values": {"host_band_gap_eV": 2.42, "stable_charges": null, "transition_levels": [{"charges": "+3/+2", "above_valence_band_eV": 0.17, "below_conduction_band_eV": 2.24}, {"charges": "+2/+1", "above_valence_band_eV": null, "below_conduction_band_eV": null}, {"charges": "+1/0", "above_valence_band_eV": null, "below_conduction_band_eV": null}]}, "ground_state": {"method": "r²SCAN+rVV10", "program": "our DFT code", "energy_above_hull_meV_per_atom": 40, "magnetic_order": "none"}, "notes_on_the_results": {"notes": ["VASP then ran HSE06 on two of the defect's structures and on the perfect cell, with the atoms held. Those are the states that were stable in r²SCAN or might become so, with any other spin that lay lowest in PBEsol but that neither of the two could hold, and the hybrid hasn't tested any other charge. The valence-band top is the perfect cell's highest level, moved by r²SCAN's step from its k-point to the true top, and the gap of 2.4 eV is HSE06's by our DFT code. These values leave out spin–orbit coupling, which narrows the ground state's gap by 0.18 eV.", "As the Fermi level rises through the gap, the defect's charge seems to go from +3 to +2, then +1, then 0. (+3/+2) lies 0.17 eV above the valence-band top and 2.24 eV below the conduction-band bottom. (+2/+1) isn't settled: at a charge of +1, not every starting structure settled in the search for a distortion that traps its electron. (+1/0) isn't settled: at a charge of +1, not every starting structure settled in the search for a distortion that traps its electron. It isn't known whether the defect can turn negative.", "Counting from the valence-band top, the study from r²SCAN+rVV10's energies, in the same gap, has (+3/+2) at 0.46 eV; (+2/+1) not settled; (+1/0) not settled. Not all of that study's levels are settled.", "At a charge of +3, with one unpaired electron and 72% of the atoms' spin on one Pt, it has 6 F at 1.93 to 2.32 Å. At a charge of +2, it has 4 F at 1.93 to 2.04 Å.", "At a charge of +3, HSE06 leaves a force of 0.8 eV/Å, net of any in the perfect cell, on an atom, so that state might gain up to some tenths of an eV by relaxing.", "Where Pt has a partly filled d or f shell, its levels are less sure, since its structures and spins come from semilocal functionals, and a hybrid too can misplace such a shell. That near the valence-band top, and at so high a charge, (+3/+2) may not lie in the gap at all, given the error of the correction for the cell's size.", "The remaining notes are on the crystal's structure and ground state.", "In our tests on compounds of Rh, Ir, Pd, Pt or Au with oxygen or a halogen, so narrow a gap in r²SCAN+rVV10 was typically 45 to 65% narrower than HSE06's, which may itself be too wide."], "on_the_method": {"known_error": "This sort of defect wasn't checked systematically, but donors' levels deeper than 0.1 eV were 0.3 eV from measured ones on average, and anion vacancies' 0.5 eV."}}, "run_times": {"this_property": ["Our DFT code, r²SCAN single point, 2 runs (16 atoms): 10 s (75 k-points) and 19 s (216 k-points) on 4 vCPUs (AMD EPYC).", "Our DFT code, r²SCAN single point with band energies (16 atoms, 75 k-points, bands at 95 k-points): 14 s on 16 vCPUs (AMD EPYC).", "Our DFT code, r²SCAN single point with band energies (16 atoms, 75 k-points, bands at 28 k-points): 15 s on 4 vCPUs (AMD EPYC).", "Our DFT code, HSE06 single point with band energies (16 atoms, 96 k-points, bands at 1 k-point): 93 s on 16 vCPUs (AMD EPYC).", "Our DFT code, r²SCAN single point with band energies (16 atoms, 96 k-points, bands at 4 k-points): 16 s on 4 vCPUs (AMD EPYC).", "Our DFT code, r²SCAN DFPT Γ-point phonons, permittivity and Born charges with their ground state (16 atoms, 150 k-points, further k-points of its own for the field's response): 90 s on 16 vCPUs (AMD EPYC).", "pydefect, finite-size charge corrections, 13 runs: 2 to 4 s each on 4 vCPUs, summing to 31 s.", "Its runs, timed or not, include those on the perfect crystal, and the semilocal search for the defect's structures."]}}